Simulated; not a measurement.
{"formula": "Cs6AuH3F2", "space_group": "C2/m", "property": "spin–orbit splittings at the band edges", "method": {"name": "r²SCAN with spin–orbit coupling", "program": "dft", "known_error": "In our tests on 11 semiconductors with no atom heavier than tellurium, r²SCAN's split-off energies were typically 5% under the measured ones (in Carrier and Wei, arXiv:cond-mat/0403409), while its gaps are usually too narrow, and its spin splittings have had only one test against measurement (Sakano et al., arXiv:1205.3005)."}, "notes": ["The bands, and so the gap, were made self-consistent with spin–orbit coupling, with no atom moved.", "The crystal has an inversion, which with time reversal keeps every level twofold, so no band's spins are split.", "Coordinates of k are in the reciprocal axes of the conventional cell.", "The remaining notes are on the crystal's structure and ground state.", "In our tests on compounds of Rh, Ir, Pd, Pt or Au with oxygen or a halogen, the gap in r²SCAN+rVV10 was typically 30 to 50% narrower than HSE06's, which may itself be too wide."], "structure": {"cell": {"a": 19.455, "b": 4.409, "c": 9.063, "beta": 103.06}, "sites": [["Cs", "4i", 0.1699, 0, 0.573], ["Cs", "4i", 0.1777, 0, 0.1077], ["Cs", "4i", 0.5088, 0, 0.2873], ["Au", "2a", 0, 0, 0], ["H", "2c", 0, 0, 0.5], ["H", "4i", 0.3374, 0, 0.173], ["F", "4i", 0.3276, 0, 0.6556]], "relaxed_in": "r²SCAN+rVV10", "starting_structure": "a calculated one from the Alexandria database"}, "values": {"r²SCAN_gap_without_the_coupling_eV": 2.46, "r²SCAN_gap_with_the_coupling_eV": 2.39, "valence_top_at": "near k = (0, 0.49, 0)", "conduction_bottom_at": "zone-boundary point k = (0.5, 0.5, 0)", "valence_spin_splitting_meV": 0, "valence_spin_splitting_coefficient_α_eV_Å": 0, "conduction_spin_splitting_meV": 0, "conduction_spin_splitting_coefficient_α_eV_Å": 0}, "ground_state": {"method": "r²SCAN+rVV10", "program": "dft", "energy_above_hull_meV_per_atom": 54, "magnetic_order": "none"}, "notes_on_the_results": {"notes": ["Without the coupling, neither edge is a threefold level that lies clear of the other bands, so no split-off energy is given."]}, "run_times": {"this_property": ["r²SCAN single point, 2 runs (12 atoms): 4 s (24 k-points) and 31 s (108 k-points) on 4 vCPUs.", "r²SCAN single point with band energies, 2 runs (12 atoms, 24 k-points): 7 s (bands at 45 k-points) and 8 s (bands at 65 k-points) on 16 vCPUs (Intel Xeon).", "r²SCAN single point with band energies (12 atoms, 24 k-points, bands at 15 k-points): 7 s on 4 vCPUs (AMD EPYC).", "r²SCAN+SOC single point with band energies (12 atoms, 24 k-points, with a search for the band edges over many further k-points): 15 s on 16 vCPUs (Intel Xeon).", "Together these used 11 vCPU-minutes."]}}